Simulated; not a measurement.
{"formula": "MnIr7", "space_group": "Fm-3m", "property": "optical response and colour of a metal", "method": {"name": "r²SCAN", "program": "dft", "known_error": "In our tests on 21 metals, its reflectance near 633 nm missed the measured one by 4 percentage points in the median, but by 19 to 28 in copper, TiN and AuAl₂, and in an earlier test by 38 in VN."}, "notes": ["The spectrum is that of independent particles, without local fields or spin–orbit coupling. The free electrons' damping isn't calculated, but taken as 0.1 eV. The transitions between bands are smeared by 0.1 eV, and their lifetimes, which would smooth peaks and dips, are left out.", "A reflectance is a flat surface's at normal incidence, and the colour is that of its mirror reflection in daylight. They and ε are means over polarisations. The film is free-standing and has that mean ε, and the sunlight is AM1.5G. The sphere is far smaller than the wavelength, and a value for a range is a mean over photon energy.", "These are the figures of the magnetic order that is given, and can change much with that order. The plasma energy and colour can be far off if the moments are false. Its magnetic order, with its orbitals, has less symmetry than the structure, and so adds to any difference between polarisations. Domains, or warmth, would average that part out.", "The lowest plasmon is taken as the first energy at which ε₁ rises through zero with an ε₂ under 2, or under 5 if that zero is sharp.", "The remaining notes are on the crystal's structure and ground state.", "r²SCAN can give a metal moments that are too large, or that the real one lacks, and can choose the wrong order."], "structure": {"cell": {"a": 7.671}, "sites": [["Mn", "4a", 0, 0, 0], ["Ir", "4b", 0.5, 0.5, 0.5], ["Ir", "24d", 0, 0.25, 0.25]], "relaxed_in": "r²SCAN", "starting_structure": "a calculated one from the Alexandria database"}, "values": {"unscreened_plasma_energy_of_free_electrons_eV": 6.96, "least_unscreened_plasma_energy_over_polarisations_eV": 6.6, "lowest_plasmon_eV": null, "interband_onset_eV": null, "reflectance_percent": {"450 nm": 70, "550 nm": 70, "633 nm": 74, "650 nm": 74}, "permittivity_at_633_nm": {"ε1": -20, "ε2": 31}, "interband_ε2": {"0.5 eV": 192, "0.75 eV": 91, "1 eV": 57, "1.25 eV": 44, "1.5 eV": 43, "2 eV": 30, "3 eV": 20, "5 eV": 7.5}, "plasmonic_quality_−ε1/ε2_at_633_nm": 0.65, "colour_CIELAB": {"L*": 87, "a*": 2, "b*": 1, "C*": 2}, "sunlight_absorbed_by_an_opaque_piece_percent": 23, "daylight_through_a_10_nm_film_percent": 12, "absorption_of_a_small_sphere_in_water_um2_per_um3": {"400 to 700 nm": 8.3, "700 to 1350 nm": 2.1}, "mean_interband_ε2_from_800_to_2500_nm": 75}, "ground_state": {"method": "r²SCAN", "program": "dft", "energy_above_hull_meV_per_atom": 0, "magnetic_order": "antiferromagnetic"}, "notes_on_the_results": {"notes": ["The free electrons' plasma energy is 6.96 eV (7.1 along a, 7.1 along b and 6.6 along c). The mean ε₁ first rises through zero at 8.78 eV, but with an ε₂ of 3.4 that is too damped to count as a plasmon. With such a loss a zero counts only if its width is under a fifth of its energy, and this one's width is 2.74 eV. The mean ε has no plasmon up to 24 eV.", "The mean ε₂ of the transitions between bands is already over 1 at 0.3 eV, the lowest energy that is looked at, so no onset is given.", "The absorption of a small sphere of it in water has no strong, clear peak between 0.5 and 5 eV, but rises to 49 μm² per μm³ by 5 eV. The sphere's plasmon needs ε₁ near −3.5 and a small ε₂."]}, "run_times": {"this_property": ["r²SCAN single point with independent-particle optics (16 atoms, 392 k-points, 150 empty bands, spin-polarised): 62 min on 16 vCPUs (AMD EPYC)."]}}